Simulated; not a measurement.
{"material": "amorphous Al₂Si₂O₇ on InGaAs₂", "family": "amorphous insulators on silicon, germanium and other cubic channels", "design": {"channel": "InGaAs2", "host": "Si", "guest": "Al", "share": 0.5, "nitrogen": 0}, "what": "one periodic stack of amorphous Al₂Si₂O₇ and InGaAs₂(001), with two interfaces", "formula": "Al30Ga24In24As40O117Si30", "method": "A stack is periodic, with two abrupt interfaces on InGaAs₂(001), and has no native oxide, interlayer, hydrogen or fixed charge. Both of the channel's faces end in Ga and In. The insulator has just enough extra anions to take the electrons of the faces' cut bonds. The channel is an unstrained, ordered cell of eight atoms, and not a random alloy. The insulator was melted and quenched between the faces by the learned potential PET-MAD, with every mass set to 25 u, under restraints that keep the channel whole, its back bonds free of anions, the anions apart and the film unpolarised. Then r²SCAN relaxed it for up to about eight steps at one k-point, with the channel's inner planes held, and lined up the two sides by the potentials at their atoms. The insulator's edges are medians over 6 cells of the glass alone, which PET-MAD quenched and r²SCAN relaxed. They are from PBE0 with 1/ε∞ of exact exchange, in one snapshot of PET-MAD's zero-point and 300 K vibrations. The channel's edges are HSE06's at r²SCAN's lattice, with the valence edge raised as spin–orbit coupling raises r²SCAN's. The code is our DFT code, but for the channel's lattice and spin–orbit shift and the glass's ε∞, which are VASP's.", "check_against_measurements": {"summary": "This method failed its check, against internal photoemission from one group on 12 channels and photoemission from seven groups on silicon. Between channels, a change in the insulator's conduction edge over the channel's valence edge was 0.68 eV off (root mean square), where 0.5 was allowed and predicting no change gives 0.70. A change of insulator was 0.69 eV off for electrons, against 0.64, and 0.87 for holes, against 0.92. Without silica, both were about twice as far off as predicting no change. Against internal photoemission, the conduction edges of insulators other than silica lay 0.5 eV too low on silicon, on average, and 0.5 eV too high on germanium. Barriers for holes were 0.7 eV too high on average, and Al₂O₃'s and HfO₂'s on silicon 0.9 to 2.3 eV too high. Nine of the alloy channels weren't compared, SiGe among them. The channel's gap, which the barrier for electrons subtracts, is unchecked, as are the density, the permittivity and the bonds.", "properties": {}}, "caveats": ["The potential feels no long-range field, and it sets where the ions near the interface end up, and so the interface's dipole. Melting eight pairs again in r²SCAN moved their mean barriers by up to 0.7 eV, and the standard errors leave that out.", "A stack has a gap if r²SCAN gives it over 0.3 eV at its one k-point. The others are averaged in, and the mean is unsound if they are the majority.", "By our own rule, a cell is partly crystallised if its cations' strongest Bragg peak is over half a perfect crystal's. Glassy ones have 0.15 to 0.4 of it, and some lie between.", "The hybrid's gaps of these glasses can miss those of real films by about 2 eV either way. Silica's is 9.9 eV against a measured 8.9 (Afanas'ev and Stesmans, 2000)."], "against_photoemission": "This very pair wasn't compared. In the check's Al₂O₃ on InGaAs₂, the insulator's conduction edge over the channel's valence edge is 0.27 eV below one group's measured value, and the barrier for holes is 1.33 eV above what follows from that group's gap of the insulator. This design may miss by another amount.", "this_stack": {"electron_barrier_ev": 3.111, "hole_barrier_ev": 4.923, "r2scan_gap_at_one_k_point_ev": 1.451}, "mean_of_all_stacks": {"electron_barrier_ev": 4.324, "hole_barrier_ev": 3.711, "percent_with_a_gap": 100.0}, "partly_crystallised": false, "strongest_bragg_peak_of_the_cations": 0.136, "mean_atom_of_the_channel_faces": {"bonds_to_insulator_anions": 2.125, "bonds_to_insulator_cations": 0.25, "bonds_along_the_face": 0.125, "share_with_under_four_bonds": 0.0}, "largest_force_left_ev_angstrom": 0.105, "quench_ps": 13.8, "structure_from_learned_potential": {"lattice_angstrom": [[11.782, 0.0, 0.0], [0.0, 11.782, 0.0], [0.0, 0.0, 33.992]], "sites_fractional": [["Ga", 0.0364, 0.0308, 0.4297], ["In", 0.244, 0.26, 0.4343], ["Ga", 0.0064, 0.502, 0.4244], ["In", 0.2415, 0.7172, 0.4295], ["Ga", 0.5079, 0.0434, 0.4296], ["In", 0.7575, 0.2495, 0.4403], ["Ga", 0.5453, 0.5368, 0.427], ["In", 0.7614, 0.7777, 0.4352], ["As", 0.1169, 0.3735, 0.3833], ["As", 0.3852, 0.1502, 0.3864], ["As", 0.1268, 0.8755, 0.3908], ["As", 0.3986, 0.6278, 0.3868], ["As", 0.631, 0.375, 0.391], ["As", 0.8959, 0.1402, 0.3911], ["As", 0.615, 0.8934, 0.3922], ["As", 0.8922, 0.6461, 0.3906], ["Ga", 0.0017, 0.2533, 0.3436], ["In", 0.2572, 0.0054, 0.3469], ["Ga", 0.0075, 0.7598, 0.3458], ["In", 0.2561, 0.5028, 0.3455], ["Ga", 0.5098, 0.2628, 0.3449], ["In", 0.7582, 0.0099, 0.3482], ["Ga", 0.5068, 0.7593, 0.3463], ["In", 0.7585, 0.5084, 0.3477], ["As", 0.1151, 0.125, 0.3033], ["As", 0.385, 0.375, 0.3033], ["As", 0.1151, 0.625, 0.3033], ["As", 0.385, 0.875, 0.3033], ["As", 0.6151, 0.125, 0.3033], ["As", 0.885, 0.375, 0.3033], ["As", 0.6151, 0.625, 0.3033], ["As", 0.885, 0.875, 0.3033], ["Ga", 0.0, 0.0, 0.2599], ["In", 0.25, 0.25, 0.2599], ["Ga", 0.0, 0.5, 0.2599], ["In", 0.25, 0.75, 0.2599], ["Ga", 0.5, 0.0, 0.2599], ["In", 0.75, 0.25, 0.2599], ["Ga", 0.5, 0.5, 0.2599], ["In", 0.75, 0.75, 0.2599], ["As", 0.1151, 0.375, 0.2166], ["As", 0.385, 0.125, 0.2166], ["As", 0.1151, 0.875, 0.2166], ["As", 0.385, 0.625, 0.2166], ["As", 0.6151, 0.375, 0.2166], ["As", 0.885, 0.125, 0.2166], ["As", 0.6151, 0.875, 0.2166], ["As", 0.885, 0.625, 0.2166], ["Ga", 0.0, 0.25, 0.1733], ["In", 0.25, 0.0, 0.1733], ["Ga", 0.0, 0.75, 0.1733], ["In", 0.25, 0.5, 0.1733], ["Ga", 0.5, 0.25, 0.1733], ["In", 0.75, 0.0, 0.1733], ["Ga", 0.5, 0.75, 0.1733], ["In", 0.75, 0.5, 0.1733], ["As", 0.1151, 0.125, 0.13], ["As", 0.385, 0.375, 0.13], ["As", 0.1151, 0.625, 0.13], ["As", 0.385, 0.875, 0.13], ["As", 0.6151, 0.125, 0.13], ["As", 0.885, 0.375, 0.13], ["As", 0.6151, 0.625, 0.13], ["As", 0.885, 0.875, 0.13], ["Ga", 0.0007, 0.0008, 0.0876], ["In", 0.2469, 0.2531, 0.084], ["Ga", 0.9942, 0.5008, 0.0869], ["In", 0.2517, 0.7468, 0.0895], ["Ga", 0.5102, 0.0004, 0.0845], ["In", 0.7497, 0.2446, 0.086], ["Ga", 0.4998, 0.4981, 0.0873], ["In", 0.7461, 0.7517, 0.0815], ["As", 0.1028, 0.3765, 0.0402], ["As", 0.3946, 0.1357, 0.0413], ["As", 0.1126, 0.8673, 0.0475], ["As", 0.383, 0.6243, 0.0461], ["As", 0.6156, 0.3735, 0.0432], ["As", 0.8846, 0.1179, 0.0421], ["As", 0.624, 0.8926, 0.037], ["As", 0.8965, 0.627, 0.0422], ["Ga", 0.986, 0.2472, 0.9966], ["In", 0.2829, 0.9659, 0.0143], ["Ga", 0.0063, 0.7805, 0.9901], ["In", 0.2124, 0.541, 0.0059], ["Ga", 0.4894, 0.2792, 0.9959], ["In", 0.8315, 0.9666, 0.9878], ["Ga", 0.4964, 0.7565, 0.0044], ["In", 0.7746, 0.4806, 0.005], ["O", 0.0181, 0.9332, 0.9651], ["O", 0.2109, 0.1477, 0.6166], ["Al", 0.719, 0.8189, 0.7771], ["Al", 0.1947, 0.0779, 0.5042], ["O", 0.8068, 0.5473, 0.5954], ["Si", 0.6741, 0.0734, 0.7811], ["Si", 0.6816, 0.8337, 0.5308], ["O", 0.7791, 0.0645, 0.5137], ["Si", 0.4743, 0.7407, 0.7985], ["Al", 0.6514, 0.5966, 0.4958], ["O", 0.3362, 0.498, 0.4666], ["Si", 0.3778, 0.4613, 0.9348], ["O", 0.9271, 0.7767, 0.7802], ["O", 0.3546, 0.3914, 0.8162], ["O", 0.8126, 0.3452, 0.7329], ["O", 0.0184, 0.9942, 0.7419], ["O", 0.9599, 0.1195, 0.5988], ["O", 0.5705, 0.412, 0.7631], ["O", 0.7949, 0.8433, 0.4989], ["O", 0.1543, 0.5016, 0.8065], ["O", 0.7622, 0.4247, 0.6696], ["O", 0.0009, 0.6268, 0.5633], ["O", 0.2523, 0.5727, 0.5985], ["Al", 0.9982, 0.8531, 0.7447], ["Al", 0.1252, 0.0534, 0.713], ["O", 0.877, 0.0493, 0.869], ["O", 0.3768, 0.6253, 0.6604], ["O", 0.8541, 0.7963, 0.9827], ["Si", 0.2232, 0.3796, 0.8037], ["Al", 0.2224, 0.9161, 0.6302], ["O", 0.1084, 0.1207, 0.5444], ["O", 0.8083, 0.1999, 0.6685], ["Al", 0.5821, 0.7841, 0.7147], ["O", 0.5436, 0.2103, 0.9518], ["Si", 0.644, 0.0645, 0.5039], ["O", 0.7092, 0.4702, 0.9454], ["O", 0.6448, 0.65, 0.4457], ["O", 0.555, 0.4895, 0.4802], ["O", 0.038, 0.1306, 0.6718], ["O", 0.7345, 0.8045, 0.7244], ["O", 0.1148, 0.9463, 0.5969], ["Si", 0.1024, 0.0325, 0.9503], ["O", 0.9678, 0.801, 0.6949], ["O", 0.7356, 0.7852, 0.6438], ["Si", 0.8709, 0.4543, 0.8375], ["O", 0.1692, 0.9396, 0.6802], ["Si", 0.1521, 0.2011, 0.6547], ["Al", 0.1204, 0.7981, 0.6875], ["O", 0.7838, 0.5431, 0.5017], ["Si", 0.2051, 0.4862, 0.479], ["Si", 0.8539, 0.1483, 0.9025], ["O", 0.4064, 0.4018, 0.976], ["Al", 0.4321, 0.3578, 0.8567], ["O", 0.883, 0.5637, 0.7519], ["O", 0.2114, 0.7604, 0.9076], ["O", 0.0808, 0.0577, 0.9039], ["O", 0.4522, 0.8311, 0.9165], ["O", 0.6535, 0.6476, 0.8911], ["Si", 0.8529, 0.4256, 0.5009], ["O", 0.1373, 0.7798, 0.7398], ["O", 0.7466, 0.6834, 0.7994], ["Al", 0.1574, 0.6311, 0.9244], ["Al", 0.2095, 0.0549, 0.8074], ["O", 0.0911, 0.7356, 0.4991], ["O", 0.3595, 0.3731, 0.8996], ["O", 0.9902, 0.4374, 0.6927], ["O", 0.5518, 0.1479, 0.5253], ["O", 0.6408, 0.0724, 0.7351], ["O", 0.9285, 0.3379, 0.8169], ["O", 0.1381, 0.5683, 0.4469], ["O", 0.5071, 0.2239, 0.8636], ["Al", 0.2743, 0.4671, 0.5648], ["O", 0.2326, 0.9791, 0.9528], ["O", 0.5562, 0.4428, 0.8511], ["O", 0.7319, 0.9556, 0.7939], ["O", 0.0384, 0.8805, 0.8611], ["O", 0.096, 0.5677, 0.8826], ["O", 0.5922, 0.9515, 0.6213], ["O", 0.5651, 0.7998, 0.7688], ["O", 0.9504, 0.2424, 0.8902], ["Al", 0.2194, 0.778, 0.7824], ["Si", 0.4967, 0.5716, 0.6745], ["Si", 0.0333, 0.0323, 0.5735], ["O", 0.5494, 0.094, 0.8019], ["O", 0.5261, 0.6187, 0.8161], ["O", 0.2101, 0.9048, 0.8093], ["O", 0.6017, 0.9345, 0.5119], ["O", 0.8856, 0.3448, 0.968], ["Si", 0.5161, 0.3594, 0.7243], ["Al", 0.0291, 0.2425, 0.8459], ["O", 0.9341, 0.9728, 0.4641], ["O", 0.5041, 0.0142, 0.8719], ["Si", 0.9301, 0.5139, 0.5793], ["O", 0.7507, 0.1833, 0.7926], ["O", 0.5952, 0.6592, 0.981], ["Si", 0.8738, 0.6524, 0.7861], ["O", 0.8162, 0.9845, 0.6377], ["O", 0.15, 0.1149, 0.4562], ["O", 0.8234, 0.6158, 0.6776], ["O", 0.1574, 0.5578, 0.6673], ["Al", 0.2832, 0.219, 0.7376], ["O", 0.2003, 0.3461, 0.57], ["O", 0.2294, 0.1681, 0.6929], ["O", 0.4194, 0.281, 0.4798], ["O", 0.3101, 0.7634, 0.4811], ["Si", 0.252, 0.6253, 0.6411], ["O", 0.1521, 0.7101, 0.8256], ["Si", 0.7556, 0.303, 0.6906], ["Al", 0.181, 0.8368, 0.8604], ["Al", 0.8075, 0.3115, 0.7826], ["O", 0.2108, 0.7469, 0.5545], ["O", 0.4681, 0.8154, 0.8381], ["Al", 0.9004, 0.1044, 0.6451], ["O", 0.5509, 0.6426, 0.7103], ["O", 0.2233, 0.3361, 0.759], ["O", 0.412, 0.0567, 0.4725], ["O", 0.64, 0.1017, 0.4562], ["O", 0.477, 0.0855, 0.6682], ["O", 0.3547, 0.7251, 0.7778], ["Al", 0.3104, 0.8533, 0.9351], ["Si", 0.073, 0.4512, 0.6565], ["O", 0.4767, 0.5498, 0.9171], ["O", 0.157, 0.2995, 0.8344], ["O", 0.1988, 0.7573, 0.6452], ["O", 0.9464, 0.5758, 0.8241], ["Si", 0.2129, 0.8064, 0.5104], ["O", 0.0947, 0.6588, 0.9702], ["O", 0.3369, 0.1137, 0.8267], ["Si", 0.4669, 0.1068, 0.8386], ["O", 0.1459, 0.3358, 0.6525], ["Al", 0.6244, 0.5955, 0.9379], ["O", 0.5029, 0.8716, 0.6866], ["O", 0.7348, 0.8709, 0.5722], ["O", 0.0916, 0.152, 0.973], ["Si", 0.4812, 0.9575, 0.6501], ["Al", 0.8651, 0.4965, 0.7066], ["O", 0.3662, 0.9322, 0.6261], ["Si", 0.4287, 0.1615, 0.5033], ["Al", 0.7352, 0.5536, 0.6395], ["Al", 0.543, 0.1415, 0.7071], ["O", 0.3581, 0.8222, 0.9844], ["O", 0.6169, 0.2801, 0.7007], ["O", 0.4624, 0.4455, 0.6939], ["O", 0.1978, 0.9376, 0.5084], ["O", 0.7558, 0.4437, 0.8092], ["O", 0.9578, 0.9577, 0.5423], ["O", 0.7737, 0.3134, 0.4947], ["O", 0.2182, 0.0954, 0.7579], ["O", 0.1716, 0.3552, 0.4783], ["O", 0.3004, 0.9219, 0.877], ["Si", 0.1114, 0.6581, 0.5391], ["O", 0.0073, 0.4676, 0.6152], ["O", 0.9247, 0.4252, 0.5423], ["Al", 0.5404, 0.5859, 0.8699], ["O", 0.7396, 0.2417, 0.899], ["O", 0.2626, 0.5367, 0.9429], ["O", 0.4051, 0.4453, 0.5452], ["O", 0.8344, 0.0924, 0.9438], ["Al", 0.2142, 0.2065, 0.5697], ["O", 0.4366, 0.2425, 0.7309], ["Al", 0.6063, 0.4893, 0.8039], ["Al", 0.8119, 0.3774, 0.9243], ["Al", 0.4324, 0.4238, 0.4974], ["Si", 0.0965, 0.5876, 0.8367], ["Si", 0.0107, 0.0103, 0.8665], ["Si", 0.436, 0.8934, 0.8757], ["Si", 0.7207, 0.9023, 0.6194], ["Al", 0.5942, 0.2125, 0.9068], ["O", 0.627, 0.7125, 0.5259], ["O", 0.5884, 0.5594, 0.6401], ["O", 0.9321, 0.4234, 0.4612], ["O", 0.1807, 0.5394, 0.5241], ["O", 0.0677, 0.0951, 0.8312], ["O", 0.3115, 0.1508, 0.5302], ["Al", 0.8238, 0.7625, 0.684], ["O", 0.8564, 0.4534, 0.8828], ["Si", 0.8731, 0.9634, 0.5058]]}, "structure_after_r2scan": {"lattice_angstrom": [[11.782, 0.0, 0.0], [0.0, 11.782, 0.0], [0.0, 0.0, 33.992]], "sites_fractional": [["Ga", 0.03, 0.0222, 0.4307], ["In", 0.2322, 0.2501, 0.4335], ["Ga", 0.0048, 0.498, 0.4261], ["In", 0.2405, 0.7116, 0.4303], ["Ga", 0.5016, 0.037, 0.4308], ["In", 0.7487, 0.2404, 0.4412], ["Ga", 0.5416, 0.5303, 0.4295], ["In", 0.7571, 0.7702, 0.4354], ["As", 0.1116, 0.37, 0.3835], ["As", 0.3824, 0.1478, 0.3875], ["As", 0.124, 0.87, 0.3919], ["As", 0.3981, 0.6242, 0.3879], ["As", 0.6266, 0.3705, 0.3922], ["As", 0.8923, 0.1358, 0.3922], ["As", 0.6103, 0.8878, 0.3932], ["As", 0.8913, 0.6415, 0.3917], ["Ga", 0.997, 0.2489, 0.3436], ["In", 0.2544, 0.0019, 0.3477], ["Ga", 0.0053, 0.7566, 0.3459], ["In", 0.2542, 0.5004, 0.3462], ["Ga", 0.507, 0.2598, 0.3452], ["In", 0.7545, 0.0056, 0.3488], ["Ga", 0.5043, 0.7559, 0.3463], ["In", 0.7557, 0.5046, 0.3485], ["As", 0.1151, 0.125, 0.3033], ["As", 0.385, 0.375, 0.3033], ["As", 0.1151, 0.625, 0.3033], ["As", 0.385, 0.875, 0.3033], ["As", 0.6151, 0.125, 0.3033], ["As", 0.885, 0.375, 0.3033], ["As", 0.6151, 0.625, 0.3033], ["As", 0.885, 0.875, 0.3033], ["Ga", 0.0, 0.0, 0.2599], ["In", 0.25, 0.25, 0.2599], ["Ga", 0.0, 0.5, 0.2599], ["In", 0.25, 0.75, 0.2599], ["Ga", 0.5, 0.0, 0.2599], ["In", 0.75, 0.25, 0.2599], ["Ga", 0.5, 0.5, 0.2599], ["In", 0.75, 0.75, 0.2599], ["As", 0.1151, 0.375, 0.2166], ["As", 0.385, 0.125, 0.2166], ["As", 0.1151, 0.875, 0.2166], ["As", 0.385, 0.625, 0.2166], ["As", 0.6151, 0.375, 0.2166], ["As", 0.885, 0.125, 0.2166], ["As", 0.6151, 0.875, 0.2166], ["As", 0.885, 0.625, 0.2166], ["Ga", 0.0, 0.25, 0.1733], ["In", 0.25, 0.0, 0.1733], ["Ga", 0.0, 0.75, 0.1733], ["In", 0.25, 0.5, 0.1733], ["Ga", 0.5, 0.25, 0.1733], ["In", 0.75, 0.0, 0.1733], ["Ga", 0.5, 0.75, 0.1733], ["In", 0.75, 0.5, 0.1733], ["As", 0.1151, 0.125, 0.13], ["As", 0.385, 0.375, 0.13], ["As", 0.1151, 0.625, 0.13], ["As", 0.385, 0.875, 0.13], ["As", 0.6151, 0.125, 0.13], ["As", 0.885, 0.375, 0.13], ["As", 0.6151, 0.625, 0.13], ["As", 0.885, 0.875, 0.13], ["Ga", 0.9998, 0.0013, 0.0876], ["In", 0.2472, 0.2524, 0.0844], ["Ga", 0.9954, 0.4994, 0.087], ["In", 0.2514, 0.747, 0.0897], ["Ga", 0.5094, 0.0004, 0.0847], ["In", 0.7497, 0.2447, 0.0863], ["Ga", 0.4997, 0.4978, 0.0876], ["In", 0.7451, 0.7521, 0.0821], ["As", 0.1019, 0.3734, 0.0404], ["As", 0.3934, 0.1342, 0.0414], ["As", 0.1092, 0.8655, 0.0481], ["As", 0.3808, 0.6213, 0.0463], ["As", 0.6139, 0.3726, 0.0437], ["As", 0.8808, 0.1153, 0.0425], ["As", 0.6222, 0.8911, 0.0368], ["As", 0.8945, 0.6256, 0.0432], ["Ga", 0.9825, 0.2441, 0.9976], ["In", 0.2773, 0.9664, 0.0148], ["Ga", 0.998, 0.7747, 0.9923], ["In", 0.2096, 0.5398, 0.0068], ["Ga", 0.4857, 0.2788, 0.9967], ["In", 0.8224, 0.9627, 0.9887], ["Ga", 0.4916, 0.754, 0.0054], ["In", 0.7735, 0.4783, 0.0059], ["O", 0.0107, 0.9302, 0.968], ["O", 0.206, 0.1369, 0.6177], ["Al", 0.7111, 0.8082, 0.7783], ["Al", 0.1913, 0.0674, 0.505], ["O", 0.8008, 0.5395, 0.5974], ["Si", 0.668, 0.0632, 0.7818], ["Si", 0.6768, 0.8225, 0.5319], ["O", 0.7726, 0.0529, 0.5156], ["Si", 0.4658, 0.7296, 0.7995], ["Al", 0.6515, 0.5874, 0.4976], ["O", 0.3386, 0.4916, 0.4694], ["Si", 0.3731, 0.4576, 0.9359], ["O", 0.9187, 0.7656, 0.7808], ["O", 0.3471, 0.3872, 0.818], ["O", 0.8036, 0.3345, 0.7341], ["O", 0.0106, 0.9838, 0.743], ["O", 0.9527, 0.108, 0.5998], ["O", 0.5642, 0.397, 0.7649], ["O", 0.7908, 0.8323, 0.501], ["O", 0.1467, 0.4937, 0.8072], ["O", 0.7572, 0.4107, 0.67], ["O", 0.9979, 0.6124, 0.5654], ["O", 0.2472, 0.5599, 0.6002], ["Al", 0.9892, 0.8429, 0.7454], ["Al", 0.1171, 0.0419, 0.7136], ["O", 0.8694, 0.0446, 0.8693], ["O", 0.3675, 0.6137, 0.6633], ["O", 0.8462, 0.7927, 0.984], ["Si", 0.2162, 0.3717, 0.8053], ["Al", 0.2142, 0.9024, 0.6311], ["O", 0.1041, 0.1097, 0.5458], ["O", 0.802, 0.1853, 0.6707], ["Al", 0.5737, 0.7725, 0.7163], ["O", 0.5411, 0.2128, 0.9524], ["Si", 0.6379, 0.0522, 0.5053], ["O", 0.7055, 0.4687, 0.9464], ["O", 0.6425, 0.6429, 0.4482], ["O", 0.556, 0.4799, 0.4827], ["O", 0.0308, 0.118, 0.6726], ["O", 0.7257, 0.7921, 0.7257], ["O", 0.1057, 0.9354, 0.599], ["Si", 0.0945, 0.0273, 0.9515], ["O", 0.9584, 0.789, 0.696], ["O", 0.7248, 0.7728, 0.6453], ["Si", 0.8644, 0.4446, 0.8383], ["O", 0.161, 0.9267, 0.6813], ["Si", 0.145, 0.189, 0.6554], ["Al", 0.111, 0.7859, 0.6882], ["O", 0.7841, 0.5349, 0.5043], ["Si", 0.2066, 0.4778, 0.4796], ["Si", 0.8479, 0.1435, 0.903], ["O", 0.4022, 0.4024, 0.9779], ["Al", 0.425, 0.3502, 0.8579], ["O", 0.8741, 0.5497, 0.7537], ["O", 0.2029, 0.7557, 0.9085], ["O", 0.0706, 0.0484, 0.9051], ["O", 0.4406, 0.8284, 0.9175], ["O", 0.6487, 0.6418, 0.8913], ["Si", 0.8527, 0.4171, 0.5026], ["O", 0.1277, 0.7683, 0.7405], ["O", 0.7386, 0.6725, 0.8006], ["Al", 0.1499, 0.6257, 0.9253], ["Al", 0.2031, 0.045, 0.8082], ["O", 0.0834, 0.7241, 0.5006], ["O", 0.3564, 0.3669, 0.9015], ["O", 0.9847, 0.4269, 0.6957], ["O", 0.5462, 0.132, 0.5284], ["O", 0.6338, 0.0604, 0.7359], ["O", 0.9223, 0.3281, 0.818], ["O", 0.1405, 0.5602, 0.4477], ["O", 0.5001, 0.2157, 0.8645], ["Al", 0.2692, 0.4557, 0.5657], ["O", 0.2252, 0.9745, 0.9534], ["O", 0.5506, 0.4342, 0.8526], ["O", 0.7239, 0.9449, 0.7952], ["O", 0.0293, 0.8732, 0.8615], ["O", 0.0897, 0.561, 0.8834], ["O", 0.5848, 0.9403, 0.6239], ["O", 0.5569, 0.7907, 0.7705], ["O", 0.9464, 0.2357, 0.8916], ["Al", 0.2109, 0.7684, 0.7828], ["Si", 0.4875, 0.5598, 0.677], ["Si", 0.0272, 0.0217, 0.5742], ["O", 0.5441, 0.0874, 0.8026], ["O", 0.5186, 0.6075, 0.8165], ["O", 0.2015, 0.8956, 0.8093], ["O", 0.5963, 0.9216, 0.5125], ["O", 0.8808, 0.3422, 0.9693], ["Si", 0.5087, 0.3462, 0.7259], ["Al", 0.0244, 0.2349, 0.8474], ["O", 0.9281, 0.964, 0.4653], ["O", 0.4948, 0.0035, 0.871], ["Si", 0.9231, 0.5023, 0.5812], ["O", 0.746, 0.172, 0.7934], ["O", 0.5904, 0.6587, 0.9813], ["Si", 0.8653, 0.6416, 0.7867], ["O", 0.8094, 0.9704, 0.6399], ["O", 0.1437, 0.1055, 0.4577], ["O", 0.8125, 0.6034, 0.6799], ["O", 0.1507, 0.5451, 0.669], ["Al", 0.2751, 0.2069, 0.7385], ["O", 0.1954, 0.3358, 0.5731], ["O", 0.2211, 0.1566, 0.6941], ["O", 0.425, 0.2727, 0.4832], ["O", 0.3035, 0.7545, 0.4832], ["Si", 0.2444, 0.6126, 0.6425], ["O", 0.1438, 0.7021, 0.8265], ["Si", 0.7486, 0.2903, 0.6916], ["Al", 0.1717, 0.8293, 0.8607], ["Al", 0.8013, 0.3009, 0.7838], ["O", 0.2028, 0.7359, 0.5561], ["O", 0.4578, 0.7995, 0.8403], ["Al", 0.8933, 0.0914, 0.6458], ["O", 0.5396, 0.6312, 0.7132], ["O", 0.2163, 0.3227, 0.7613], ["O", 0.4056, 0.0489, 0.4741], ["O", 0.6335, 0.0938, 0.4584], ["O", 0.467, 0.0734, 0.6699], ["O", 0.3459, 0.7148, 0.779], ["Al", 0.3011, 0.8475, 0.9371], ["Si", 0.0651, 0.4391, 0.6586], ["O", 0.4718, 0.5459, 0.918], ["O", 0.151, 0.2957, 0.8375], ["O", 0.1907, 0.7443, 0.6465], ["O", 0.9392, 0.5665, 0.8249], ["Si", 0.2045, 0.7961, 0.5119], ["O", 0.0901, 0.655, 0.9716], ["O", 0.3302, 0.1081, 0.8265], ["Si", 0.46, 0.0992, 0.8388], ["O", 0.1374, 0.3236, 0.6548], ["Al", 0.6202, 0.5932, 0.9385], ["O", 0.4932, 0.8612, 0.6891], ["O", 0.7269, 0.8621, 0.5738], ["O", 0.0863, 0.1479, 0.9736], ["Si", 0.4728, 0.9453, 0.6519], ["Al", 0.8573, 0.4838, 0.7079], ["O", 0.3583, 0.9173, 0.6282], ["Si", 0.4254, 0.1522, 0.5052], ["Al", 0.7275, 0.5409, 0.6409], ["Al", 0.5355, 0.1296, 0.7082], ["O", 0.3515, 0.8201, 0.9862], ["O", 0.6094, 0.2682, 0.7018], ["O", 0.4536, 0.4338, 0.6963], ["O", 0.1887, 0.9274, 0.5113], ["O", 0.7483, 0.4321, 0.8107], ["O", 0.9513, 0.9465, 0.5436], ["O", 0.7743, 0.3056, 0.4949], ["O", 0.2101, 0.0837, 0.7587], ["O", 0.176, 0.3459, 0.4799], ["O", 0.2898, 0.9166, 0.8759], ["Si", 0.106, 0.6455, 0.54], ["O", 0.9963, 0.4558, 0.6183], ["O", 0.9169, 0.4102, 0.5457], ["Al", 0.536, 0.5786, 0.8705], ["O", 0.7352, 0.2393, 0.8998], ["O", 0.2578, 0.5334, 0.9435], ["O", 0.4017, 0.4354, 0.5478], ["O", 0.825, 0.088, 0.9443], ["Al", 0.2092, 0.1965, 0.5706], ["O", 0.4293, 0.2299, 0.7327], ["Al", 0.599, 0.4781, 0.8049], ["Al", 0.8069, 0.3744, 0.9256], ["Al", 0.4332, 0.4145, 0.5], ["Si", 0.0888, 0.5794, 0.8375], ["Si", 0.0023, 0.0031, 0.8671], ["Si", 0.4241, 0.8853, 0.8758], ["Si", 0.7127, 0.8902, 0.6207], ["Al", 0.5897, 0.2115, 0.9072], ["O", 0.6235, 0.7003, 0.5287], ["O", 0.5808, 0.5466, 0.6433], ["O", 0.9409, 0.4222, 0.4658], ["O", 0.1772, 0.5284, 0.5252], ["O", 0.0635, 0.0882, 0.8326], ["O", 0.3067, 0.1419, 0.5317], ["Al", 0.8144, 0.7507, 0.6848], ["O", 0.853, 0.4471, 0.8837], ["Si", 0.8672, 0.9529, 0.5069]]}, "definitions": "The barrier for holes is the channel's valence edge less the insulator's, and that for electrons is the insulator's conduction edge less the channel's. By our own rule, the glass's valence edge passes over one filled level for every 20 anions, which in oxides usually puts it 0.2 to 0.7 eV under the highest, and with nitrogen can put it further. Its conduction edge passes over up to as many empty levels that are spread over fewer than ten atoms.", "run_times": ["r²SCAN and HSE06 on the channel's crystal in our DFT code (8 atoms): 279 s on 16 vCPUs (AMD EPYC).", "melt, quench and vibrations of the glass with PET-MAD, 6 runs (121 atoms): 1,973 to 2,787 s each on 4 vCPUs (AMD EPYC).", "r²SCAN relaxation of the glass in our DFT code, 6 runs (121 atoms): 88 to 274 s each on 16 vCPUs (AMD EPYC).", "levels of the glass in our DFT code, once with HSE06 and twice with dielectric-dependent PBE0, 6 runs (121 atoms): 221 to 248 s each on 16 vCPUs (AMD EPYC).", "melt and quench of the insulator on the channel with PET-MAD, 10 runs (265 atoms): 901 to 1,931 s each on 16 vCPUs (AMD EPYC, Intel Xeon).", "r²SCAN relaxation of the stack in our DFT code, 10 runs (265 atoms): 220 to 509 s each on 16 vCPUs (AMD EPYC, Intel Xeon)."]}